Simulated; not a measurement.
{"formula": "Sr2Ni2Cu", "space_group": "Immm", "property": "relaxed structure and formation energy", "method": {"name": "r²SCAN", "program": "dft", "known_error": "On alloys and other crystals with few anions or none in our tests, it missed measured formation enthalpies by 0.05 eV per atom and volumes by 1.5% on average. Its competing phases and elements may have used any of our builds. Put on one zero, their energies agreed within 0.13 meV per atom in nine of ten, but about one magnetic run in fifty ended in another state."}, "notes": ["A learned potential took the relaxation's first steps, and DFT finished it. No distortion of lower symmetry was looked for, except any that an order of spins or orbitals brings, so the crystal may be unstable against one.", "The hull is built from a list of measured and predicted phases of these elements, in the same method. Most of those were relaxed by a learned potential and then loosely by DFT, which in a few left the potential's cell as it was.", "In our tests the cohesive energies of 22 transition metals missed by 0.4 eV per atom on average, and a compound carries its elements' errors in proportion.", "The states at the Fermi level are averaged over about 0.1 eV.", "The formation energy is relative to fcc Sr (ferromagnetic in r²SCAN, unlike the real metal; the moments lower that metal by about 8 meV per Sr atom), ferromagnetic fcc Ni and fcc Cu."], "caution": "Some of these results are doubtful; see the notes after them.", "values": {"formation_energy_eV_per_atom": 0.036, "energy_above_hull_meV_per_atom": 92, "cohesive_energy_eV_per_atom": 3.32, "band_gap_eV": 0.0, "states_at_fermi_level_per_eV_per_atom": 0.4, "unenhanced_sommerfeld_coefficient_mJ_per_K2_per_mol_of_atoms": 0.94, "density_g_per_cm3": 5.63, "volume_Å3_per_atom": 21.0, "magnetic_order": "none", "dimensions_of_bonding": 3, "is_polar": false, "nearest_neighbours_Å": {"Ni–Ni": 2.4, "Ni–Cu": 2.47, "Sr–Ni": 3.1}, "neighbours": {"Sr": "6 Ni (2 at 3.10 and 4 at 3.13 Å), 4 Cu (2 at 3.17 and 2 at 3.58 Å) and 5 Sr (1 at 3.49 and 4 at 3.59 Å)", "Ni": "2 Ni at 2.40 and 2.89 Å, 2 Cu at 2.47 Å and 6 Sr (2 at 3.10 and 4 at 3.13 Å)", "Cu": "4 Ni at 2.47 Å and 8 Sr (4 at 3.17 and 4 at 3.58 Å) [icosahedron]"}, "lowest_mixture_of_other_formulas": [{"formula": "Sr2Ni3", "space_group": "P-3m1", "share_of_atoms": 0.667, "formation_energy_eV_per_atom": -0.048, "structure_is_from": "OQMD"}, {"formula": "SrCu", "space_group": "P6_3/mmc", "share_of_atoms": 0.2, "formation_energy_eV_per_atom": -0.076, "structure_is_from": "the Materials Project"}, {"formula": "SrCu3", "space_group": "R-3m", "share_of_atoms": 0.133, "formation_energy_eV_per_atom": -0.062, "structure_is_from": "OQMD"}], "energy_above_that_mixture_meV_per_atom": 92}, "structure": {"cell": {"a": 4.307, "b": 5.297, "c": 9.207}, "sites": [["Sr", "4i", 0, 0, 0.3102], ["Ni", "4g", 0, 0.2268, 0], ["Cu", "2b", 0, 0.5, 0.5]], "relaxed_in": "r²SCAN", "before_relaxation": {"source": "a calculated one from the Alexandria database", "space_group": "Immm", "cell": {"a": 4.39, "b": 5.255, "c": 9.257}, "sites": [["Sr", "4i", 0, 0, 0.3085], ["Ni", "4g", 0, 0.2386, 0], ["Cu", "2b", 0, 0.5, 0.5]]}}, "notes_on_the_results": {"notes": ["Another structure of this formula, one from Alexandria in space group R-3m, lies 63 meV per atom below the crystal. That structure has a formation energy of −0.027 eV per atom and 26.3 Å³ per atom, and is listed with 5 atoms in its primitive cell. On its own mesh of k-points, that structure's gap is zero in r²SCAN.", "No lower state came from starting with parallel or opposed spins."]}, "run_times": {"relaxation_and_ground_state": ["The learned potential PET-OMat, first guess at the structure, which DFT may not use (5 atoms): 5 s on 4 vCPUs (AMD EPYC).", "r²SCAN single point, 8 runs (5 atoms): from 7 s to 30 s (both of those: 300 k-points, spin-polarised, light settings) on 4 vCPUs, summing to 2.2 min.", "r²SCAN single point, 4 runs (10 atoms, 192 k-points, spin-polarised, light settings): 15 to 22 s each on 16 vCPUs (Intel Xeon), summing to 77 s.", "r²SCAN relaxation (5 atoms, 432 k-points, 7 steps): 29 s on 4 vCPUs (Intel Xeon).", "r²SCAN single point with band energies (5 atoms, 480 k-points, bands at 348 k-points): 12 s on 4 vCPUs (AMD EPYC).", "Together these used 32 vCPU-minutes."]}}